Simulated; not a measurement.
{"formula": "Mg3Nb6O11", "space_group": "P-3m1", "property": "core-level shift in X-ray photoemission", "of": {"line": "O 1s", "reference": "IrO₂, in space group 136"}, "method": {"name": "r²SCAN without spin–orbit coupling, with a core electron taken out of one atom in a supercell of 120 atoms, and the valence electrons relaxed (ΔSCF). Our own script subtracts the reference crystal's result", "program": "VASP 6.6.1, with our DFT code and pydefect 0.10.1 for a charged supercell's images", "known_error": "In our tests on 16 lines of oxides with a gap, 11 shifts were 0.4 to 1.5 eV above the measured ones, by 1.1 on average, and the others, which were Ti's and those of the narrow-gap Bi₂O₂Se, were up to 0.8 below them."}, "notes": ["The hole leaves the supercell charged. The screening part includes a correction of +0.23 eV for its periodic images, with the electrons' permittivity of 5.0 to 7.7 that our DFT code gives in r²SCAN.", "Counted from the valence band's top, as the known error's measurements of such crystals are too, a shift tells as much of that top as of the atom's charge. Counted from the Fermi level, as most spectra are, the line would lie higher by up to that top's real distance from the conduction band. The top is r²SCAN's, whose error differs between kinds of state, so a small shift between two crystals with unlike tops may be the functional's.", "The sites of O are numbered as the structure lists them, and a value without a site is the mean over its atoms.", "A positive shift is a higher binding energy than the reference's. The initial-state part is from the level's depth in the ground state, and the screening part is positive where the hole is screened less well than in the reference. Satellites, vibrations and surfaces are left out.", "The level's depth is from the crystal's own cell, and the screening part from two runs of the supercell with the same settings, with the hole and without. There the hole's atom is a species of its own, and the others may have softer PAW files.", "The reference was calculated at its measured structure."], "structure": {"cell": {"a": 6.049, "c": 7.467}, "sites": [["Mg", "1a", 0, 0, 0], ["Mg", "2d", "1/3", "2/3", 0.0765], ["Nb", "6i", 0.1544, 0.8456, 0.653], ["O", "2d", "1/3", "2/3", 0.8123], ["O", "3f", 0.5, 0, 0.5], ["O", "6i", 0.1559, 0.8441, 0.1733]], "relaxed_in": "r²SCAN", "starting_structure": "a measured one from the Crystallography Open Database"}, "values": {"binding_energy_from_the_valence_band_top_eV": 530.71, "binding_energy_shift_eV": 0.71, "initial_state_part_eV": -0.5, "screening_part_eV": 1.21, "binding_energy_from_the_valence_band_top_by_site_eV": {"O1": 529.95, "O2": 531.16, "O3": 530.74}, "binding_energy_shift_by_site_eV": {"O1": -0.05, "O2": 1.16, "O3": 0.74}, "initial_state_part_by_site_eV": {"O1": -1.1, "O2": 0.1, "O3": -0.6}, "screening_part_by_site_eV": {"O1": 1.05, "O2": 1.06, "O3": 1.34}, "counted_from": "the valence band's top", "reference_counted_from": "the Fermi level"}, "ground_state": {"method": "r²SCAN", "program": "our DFT code", "energy_above_hull_meV_per_atom": 0, "magnetic_order": "none"}, "notes_on_the_results": {"notes": ["In r²SCAN, whose gaps are usually too narrow, the hole at O2 pulls an empty level down to the valence band, and 0.1 electrons fall into it. That makes the energy less sure than usual. If a real hole does so too, its line has satellites, and this is the energy of its best screened part.", "The remaining notes are on the crystal's structure and ground state.", "At its size, the gap in r²SCAN is typically 20 to 40% too narrow, by our tests, and can be under half the real one."]}, "run_times": {"this_property": ["Our DFT code, r²SCAN DFPT permittivity and Born charges with their ground state (20 atoms, 144 k-points, 144-point k-mesh for the density and further k-points of its own for the field's response): 20 s on 16 vCPUs (AMD EPYC).", "pydefect, image-charge correction: 2 s on 4 vCPUs (AMD EPYC).", "Its runs, timed or not, include those on its reference."]}}